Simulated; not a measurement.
{"material": "Pm-3m YMg(100) on P4/nmm ZrS(001)", "family": "joints between two conductors", "design": {"substrate": "ZrS", "film": "YMg", "fit": 1}, "method": "One abrupt interface between two stoichiometric slabs in vacuum, at 0 K, with the film strained to the substrate. Indices are on the axes of each space group's standard setting. Each crystal was relaxed beforehand in r²SCAN+rVV10 in VASP. The learned potential PET-MAD ranked its faces and endings, and with D3 chose the arrangement, and but for magnetic metals and some other magnets set the film's thinning and inner displacements and each slab's far face, which DFT holds as they are. r²SCAN+rVV10 in our DFT code (PAW, 480 eV, dipole correction) relaxed up to 6 Å on each side of the interface, and the same atoms of each slab alone, for up to three pairs of endings. The values are those of the pair with the highest work of separation less the cost of its two cuts, which is the potential's less what the bare slabs gain in DFT.", "check_against_measurements": {"summary": "The works were compared with published values for 30 pairs. The 6 pairs of solid elements, whose values rest on estimated surface energies, were 0.27 J/m² off (root mean square), but the 24 of a metal on a carbide, nitride or boride, mostly measured as liquid drops and then raised by 28% (the median by which the solid metals' calculated surface energies exceed their liquids' measured surface tensions), were 1.3 J/m² too high on average, and their differences hardly beat predicting none (1.15 against 1.26 J/m²). The work functions of 41 faces, nearly all of elements, were 0.31 eV off, and 0.11 eV too low on average. Works between other compounds, and the distance, are unchecked. About a fifth of the library was added after this comparison: most of its magnets, ordered alloys and semimetals, every crystal of over 24 atoms, and those with Pr, Nd or a noble gas.", "properties": {"work of separation": {"bar": "missed, with an error in a change of 1.18 J/m², against a bar of 0.45 and 1.44 for predicting no change", "least_change_taken_as_resolved": "1.45 J/m²"}, "contact potential": {"bar": "missed, with an error in a change of 0.41 eV, against a bar of 0.30 and 0.82 for predicting no change", "least_change_taken_as_resolved": "0.45 eV"}}}, "warnings": ["Nothing tests how far the two crystals would react in time, or whether this interface could be grown. Other faces, endings or oxygen contents can give very different values."], "substrate": {"formula": "ZrS", "space_group": "P4/nmm", "lattice_lengths_A": [3.592, 3.592, 5.526], "face": "(001)", "cells_in_the_ending": 1, "outer_planes_before_relaxing": "S, Zr at 0.6 Å, Zr at 2.7 Å", "on_the_relaxed_bare_face": "each element's outermost atom lies at a depth of 0.0 Å for S and 0.6 Å for Zr", "bare_work_function_eV": 3.27}, "film": {"formula": "YMg", "space_group": "Pm-3m", "lattice_lengths_A": [3.802, 3.802, 3.802], "face": "(100)", "cells_in_the_ending": 1, "outer_planes_before_relaxing": "Y, Mg at 1.9 Å", "on_the_relaxed_bare_face": "each element's outermost atom lies at a depth of 0.0 Å for Y and 1.8 Å for Mg", "note": "The lattice lengths are the unstrained crystal's, and the bare levels the strained film's.", "bare_work_function_eV": 3.03}, "fit": "8 cells of YMg(100) on 9 of ZrS(001), with [01-1] along [100], in 116.1 Å² and 172 atoms; the film is strained by +0.2% and +0.2% in the plane and −0.1% along its normal", "values": {"work_of_separation_J_per_m2": 1.52, "shortest_distance_across_A": 2.62, "contact_potential_eV": -0.24}, "standard_errors": {}, "definitions": {"work_of_separation_J_per_m2": "The energy to part the interface into two relaxed slabs, with the film still strained.", "shortest_distance_across_A": "The shortest distance between an atom of the substrate and one of the film.", "contact_potential_eV": "The film's work function less the substrate's, on the bare faces that join."}, "search": ["the learned potential PET-MAD, with D3's dispersion, relaxed 32 placings of 2 pairs of endings, and has a work of separation of 1.56 J/m² for this one", "ZrS ends, before relaxing and in one cell of its face, in S, Zr at 0.6 Å, Zr at 2.7 Å", "YMg ends, before relaxing and in one cell of its face, in Y, Mg at 1.9 Å"], "other_endings": ["in the same DFT with YMg ending in Mg, Y at 1.9 Å, which ranks 0.80 J/m² behind: contact potential +0.32 eV and work of separation 0.72 J/m², with a bare work function of 3.59 eV for YMg and Mg–S nearest across (its joined cell's furthest atom, of Mg, moved 0.40 Å)"], "bonding": "shortest distance across 2.62 Å (Y–S, the film's atom first); contacts within 1.17 times their covalent radii and 0.7 Å of both atoms' shortest: Y–S 13.8 per nm² at 2.62–3.04 Å, Y–Zr 3.4 per nm² at 3.21–3.22 Å", "structure": {"cell_A": [[10.776, 0.0, 0.0], [0.0, 10.776, 0.0], [0.0, 0.0, 44.8]], "symbols": "S Zr Zr S S Zr Zr S S Zr Zr S S Zr Zr S S Zr Zr S S Zr Zr S S Zr Zr S S Zr Zr S S Zr Zr S S Zr Zr S S Zr Zr S S Zr Zr S S Zr Zr S S Zr Zr S S Zr Zr S S Zr Zr S S Zr Zr S S Zr Zr S S Zr Zr S S Zr Zr S S Zr Zr S S Zr Zr S S Zr Zr S S Zr Zr S S Zr Zr S S Zr Zr S S Zr Zr S Mg Y Mg Y Mg Y Mg Y Mg Y Mg Y Mg Y Mg Y Mg Y Mg Y Mg Y Mg Y Mg Y Mg Y Mg Y Mg Y Mg Y Mg Y Mg Y Mg Y Mg Y Mg Y Mg Y Mg Y Mg Y Mg Y Mg Y Mg Y Mg Y Mg Y Mg Y Mg Y", "substrate_atoms": 108, "positions_from_the_learned_potential_A": [[1.79, 10.77, 7.29], [10.77, 1.79, 8.01], [1.8, 10.77, 9.95], [0.0, 1.79, 10.66], [1.8, 0.0, 12.98], [0.0, 1.8, 13.61], [1.8, 0.0, 15.67], [0.0, 1.8, 16.29], [1.83, 10.74, 18.6], [0.0, 1.8, 19.01], [1.72, 0.07, 21.24], [0.03, 1.83, 22.77], [1.79, 3.58, 7.29], [10.77, 5.38, 8.01], [1.8, 3.58, 9.95], [0.0, 5.38, 10.66], [1.8, 3.59, 12.98], [0.0, 5.39, 13.61], [1.8, 3.59, 15.67], [0.0, 5.39, 16.29], [1.83, 3.64, 18.59], [0.0, 5.38, 19.14], [1.72, 3.52, 21.21], [0.0, 5.38, 21.74], [1.79, 7.17, 7.29], [10.77, 8.97, 8.01], [1.8, 7.17, 9.95], [0.0, 8.97, 10.66], [1.8, 7.18, 12.98], [0.0, 8.98, 13.61], [1.8, 7.18, 15.67], [0.0, 8.98, 16.29], [1.82, 7.2, 18.59], [0.0, 9.0, 19.19], [1.79, 7.18, 21.22], [0.0, 8.99, 21.81], [5.38, 10.77, 7.29], [3.59, 1.79, 8.01], [5.39, 10.77, 9.95], [3.59, 1.79, 10.66], [5.39, 0.0, 12.98], [3.59, 1.8, 13.61], [5.39, 0.0, 15.67], [3.59, 1.8, 16.29], [5.39, 10.76, 18.57], [3.58, 1.8, 19.14], [5.39, 0.02, 21.19], [3.58, 1.8, 21.74], [5.38, 3.58, 7.29], [3.59, 5.38, 8.01], [5.39, 3.58, 9.95], [3.59, 5.38, 10.66], [5.39, 3.59, 12.98], [3.59, 5.39, 13.61], [5.39, 3.59, 15.67], [3.59, 5.39, 16.29], [5.39, 3.62, 18.59], [3.62, 5.42, 19.32], [5.39, 3.58, 21.22], [3.59, 5.39, 22.1], [5.38, 7.17, 7.29], [3.59, 8.97, 8.01], [5.39, 7.17, 9.95], [3.59, 8.97, 10.66], [5.39, 7.18, 12.98], [3.59, 8.98, 13.61], [5.39, 7.18, 15.67], [3.59, 8.98, 16.29], [5.39, 7.19, 18.6], [3.62, 8.96, 19.3], [5.39, 7.19, 21.35], [3.61, 8.99, 22.07], [8.97, 10.77, 7.29], [7.18, 1.79, 8.01], [8.98, 10.77, 9.95], [7.18, 1.79, 10.66], [8.98, 0.0, 12.98], [7.18, 1.8, 13.61], [8.98, 0.0, 15.67], [7.18, 1.8, 16.29], [8.95, 10.75, 18.61], [7.2, 1.8, 19.17], [9.05, 0.06, 21.26], [7.2, 1.8, 21.78], [8.97, 3.58, 7.29], [7.18, 5.38, 8.01], [8.98, 3.58, 9.95], [7.18, 5.38, 10.66], [8.98, 3.59, 12.98], [7.18, 5.39, 13.61], [8.98, 3.59, 15.67], [7.18, 5.39, 16.29], [8.94, 3.63, 18.6], [7.16, 5.42, 19.31], [9.06, 3.51, 21.24], [7.2, 5.4, 22.08], [8.97, 7.17, 7.29], [7.18, 8.97, 8.01], [8.98, 7.17, 9.95], [7.18, 8.97, 10.66], [8.98, 7.18, 12.98], [7.18, 8.98, 13.61], [8.98, 7.18, 15.67], [7.18, 8.98, 16.29], [8.96, 7.2, 18.57], [7.16, 8.96, 19.3], [9.0, 7.18, 21.19], [7.18, 8.98, 22.05], [8.14, 4.57, 37.51], [8.14, 7.27, 35.58], [8.14, 4.57, 33.67], [8.13, 7.27, 31.8], [8.13, 4.57, 29.9], [8.14, 7.27, 28.02], [8.15, 4.57, 26.16], [7.94, 7.26, 24.25], [2.75, 4.57, 37.51], [2.75, 7.27, 35.58], [2.75, 4.57, 33.67], [2.75, 7.27, 31.8], [2.75, 4.57, 29.9], [2.74, 7.27, 28.02], [2.73, 4.55, 26.17], [2.93, 7.26, 24.27], [5.44, 1.88, 37.51], [5.44, 4.57, 35.58], [5.44, 1.88, 33.67], [5.44, 4.57, 31.8], [5.44, 1.88, 29.9], [5.44, 4.57, 28.02], [5.44, 1.87, 26.09], [5.43, 4.75, 24.28], [8.14, 9.96, 37.51], [8.14, 1.88, 35.58], [8.14, 9.96, 33.67], [8.13, 1.88, 31.8], [8.13, 9.96, 29.9], [8.12, 1.88, 28.04], [8.14, 9.97, 26.14], [8.21, 1.88, 24.26], [0.06, 1.88, 37.51], [0.05, 4.57, 35.58], [0.05, 1.88, 33.67], [0.05, 4.57, 31.8], [0.05, 1.88, 29.9], [0.05, 4.59, 28.05], [0.06, 1.89, 26.31], [0.06, 4.51, 24.24], [2.75, 9.96, 37.51], [2.75, 1.88, 35.58], [2.75, 9.96, 33.67], [2.75, 1.88, 31.8], [2.75, 9.96, 29.9], [2.77, 1.87, 28.04], [2.74, 9.97, 26.16], [2.69, 1.88, 24.24], [5.44, 7.27, 37.51], [5.44, 9.96, 35.58], [5.44, 7.27, 33.67], [5.44, 9.96, 31.8], [5.44, 7.27, 29.9], [5.44, 9.96, 28.02], [5.44, 7.26, 26.23], [5.44, 9.75, 24.25], [0.06, 7.27, 37.51], [0.05, 9.96, 35.58], [0.05, 7.27, 33.67], [0.05, 9.96, 31.8], [0.05, 7.27, 29.9], [0.05, 9.94, 28.04], [0.05, 7.26, 26.09], [0.06, 10.05, 24.28]], "relaxed_positions_A": [[1.79, 10.77, 7.29], [10.77, 1.79, 8.01], [1.8, 10.77, 9.95], [0.0, 1.79, 10.66], [1.8, 0.0, 12.98], [0.0, 1.8, 13.61], [1.8, 0.0, 15.67], [0.0, 1.8, 16.29], [1.83, 10.75, 18.53], [0.0, 1.8, 18.95], [1.71, 0.11, 21.2], [0.02, 1.82, 22.72], [1.79, 3.58, 7.29], [10.77, 5.38, 8.01], [1.8, 3.58, 9.95], [0.0, 5.38, 10.66], [1.8, 3.59, 12.98], [0.0, 5.39, 13.61], [1.8, 3.59, 15.67], [0.0, 5.39, 16.29], [1.83, 3.63, 18.53], [0.0, 5.33, 19.08], [1.68, 3.48, 21.19], [0.01, 5.4, 21.69], [1.79, 7.17, 7.29], [10.77, 8.97, 8.01], [1.8, 7.17, 9.95], [0.0, 8.97, 10.66], [1.8, 7.18, 12.98], [0.0, 8.98, 13.61], [1.8, 7.18, 15.67], [0.0, 8.98, 16.29], [1.79, 7.19, 18.56], [0.0, 9.05, 19.09], [1.76, 7.2, 21.14], [0.01, 9.0, 21.7], [5.38, 10.77, 7.29], [3.59, 1.79, 8.01], [5.39, 10.77, 9.95], [3.59, 1.79, 10.66], [5.39, 0.0, 12.98], [3.59, 1.8, 13.61], [5.39, 0.0, 15.67], [3.59, 1.8, 16.29], [5.39, 10.8, 18.56], [3.53, 1.8, 19.09], [5.4, 0.05, 21.13], [3.6, 1.81, 21.69], [5.38, 3.58, 7.29], [3.59, 5.38, 8.01], [5.39, 3.58, 9.95], [3.59, 5.38, 10.66], [5.39, 3.59, 12.98], [3.59, 5.39, 13.61], [5.39, 3.59, 15.67], [3.59, 5.39, 16.29], [5.39, 3.59, 18.56], [3.62, 5.42, 19.17], [5.4, 3.56, 21.14], [3.61, 5.41, 21.97], [5.38, 7.17, 7.29], [3.59, 8.97, 8.01], [5.39, 7.17, 9.95], [3.59, 8.97, 10.66], [5.39, 7.18, 12.98], [3.59, 8.98, 13.61], [5.39, 7.18, 15.67], [3.59, 8.98, 16.29], [5.39, 7.19, 18.57], [3.63, 8.96, 19.17], [5.4, 7.2, 21.22], [3.62, 8.98, 21.97], [8.97, 10.77, 7.29], [7.18, 1.79, 8.01], [8.98, 10.77, 9.95], [7.18, 1.79, 10.66], [8.98, 0.0, 12.98], [7.18, 1.8, 13.61], [8.98, 0.0, 15.67], [7.18, 1.8, 16.29], [8.95, 10.75, 18.53], [7.25, 1.8, 19.09], [9.07, 0.1, 21.2], [7.19, 1.81, 21.7], [8.97, 3.58, 7.29], [7.18, 5.38, 8.01], [8.98, 3.58, 9.95], [7.18, 5.38, 10.66], [8.98, 3.59, 12.98], [7.18, 5.39, 13.61], [8.98, 3.59, 15.67], [7.18, 5.39, 16.29], [8.95, 3.63, 18.53], [7.16, 5.42, 19.17], [9.09, 3.5, 21.19], [7.18, 5.42, 21.97], [8.97, 7.17, 7.29], [7.18, 8.97, 8.01], [8.98, 7.17, 9.95], [7.18, 8.97, 10.66], [8.98, 7.18, 12.98], [7.18, 8.98, 13.61], [8.98, 7.18, 15.67], [7.18, 8.98, 16.29], [9.0, 7.19, 18.56], [7.16, 8.96, 19.16], [9.03, 7.2, 21.13], [7.18, 8.98, 21.97], [8.11, 4.53, 37.42], [8.11, 7.22, 35.48], [8.11, 4.53, 33.58], [8.11, 7.22, 31.71], [8.11, 4.53, 29.81], [8.14, 7.22, 27.9], [8.12, 4.51, 26.07], [7.87, 7.22, 24.12], [2.72, 4.53, 37.42], [2.72, 7.22, 35.48], [2.72, 4.53, 33.58], [2.72, 7.22, 31.71], [2.72, 4.53, 29.81], [2.69, 7.22, 27.9], [2.71, 4.51, 26.08], [2.95, 7.22, 24.13], [5.42, 1.83, 37.42], [5.41, 4.53, 35.48], [5.42, 1.83, 33.58], [5.41, 4.53, 31.71], [5.41, 1.83, 29.81], [5.41, 4.5, 27.9], [5.41, 1.83, 26.0], [5.41, 4.75, 24.13], [8.11, 9.92, 37.42], [8.11, 1.83, 35.48], [8.11, 9.92, 33.58], [8.11, 1.83, 31.71], [8.11, 9.92, 29.81], [8.09, 1.83, 27.95], [8.12, 9.93, 26.06], [8.13, 1.83, 24.16], [0.03, 1.83, 37.42], [0.03, 4.53, 35.48], [0.03, 1.83, 33.58], [0.03, 4.53, 31.71], [0.03, 1.83, 29.81], [0.02, 4.55, 27.95], [0.02, 1.83, 26.21], [0.02, 4.51, 24.16], [2.72, 9.92, 37.42], [2.72, 1.83, 35.48], [2.72, 9.92, 33.58], [2.72, 1.83, 31.71], [2.72, 9.92, 29.81], [2.74, 1.83, 27.95], [2.71, 9.93, 26.07], [2.7, 1.83, 24.16], [5.42, 7.22, 37.42], [5.41, 9.92, 35.48], [5.42, 7.22, 33.58], [5.41, 9.92, 31.71], [5.41, 7.22, 29.81], [5.41, 9.95, 27.9], [5.41, 7.22, 26.18], [5.41, 9.68, 24.12], [0.03, 7.22, 37.42], [0.03, 9.92, 35.48], [0.03, 7.22, 33.58], [0.03, 9.92, 31.71], [0.03, 7.22, 29.81], [0.02, 9.9, 27.95], [0.02, 7.22, 26.0], [0.02, 9.94, 24.15]], "largest_force_eV_per_A": 0.016}, "run_times": ["structure search with the learned potential PET-MAD and D3 (172 atoms): 218 s on 16 vCPUs (AMD EPYC).", "r²SCAN+rVV10 relaxation of a slab in our DFT code, 5 runs (64 to 172 atoms): 54 to 963 s each on 16 vCPUs (AMD EPYC).", "r²SCAN+rVV10 single point of a slab in our DFT code, 2 runs (172 atoms): 224 to 373 s each on 60 vCPUs (Intel Xeon).", "r²SCAN+rVV10 single point of a slab in our DFT code, 3 runs (64 to 108 atoms): 68 to 92 s each on 16 vCPUs (AMD EPYC, Intel Xeon)."]}